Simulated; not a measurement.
{"formula": "Pb2ZrTiO6", "space_group": "I4mm", "property": "dielectric response", "method": {"name": "r²SCAN perturbation theory, at 0 K", "program": "dft", "known_error": "In our tests of r²SCAN on salts of Pb or Bi, without spin–orbit coupling, no electronic permittivity under 10 was compared with a measurement."}, "notes": ["r²SCAN can greatly overstate the polar distortion of a salt of Pb or Bi, and the frequencies and the static permittivity may then be well off.", "The indices and the reflectance, at normal incidence, hold well below the gap and above the vibrations, and the polarisability is by Clausius and Mossotti's relation. A single permittivity is a mean over directions, and the single index and the reflectance follow from the mean electronic permittivity. The principal indices are listed lowest first, and the birefringence is their spread.", "Tensors have x along a and y in the plane of a and b, and a Born tensor is that of the atom at its site's listed position, with a row for each direction of the field. An element's sites are numbered in the structure's order.", "The listed frequencies are harmonic, at Γ and transverse, with each degenerate set given once, and a negative one is imaginary. Stability away from Γ wasn't calculated.", "The remaining notes are on the crystal's structure and ground state.", "The gap in r²SCAN is typically 20 to 30% too narrow, by our tests."], "caution": "Some of these results are doubtful; see the notes after them.", "values": {"static_permittivity": null, "electronic_permittivity": 6.02, "ionic_permittivity": null, "refractive_index": 2.45, "principal_refractive_indices": [2.419, 2.47, 2.47], "birefringence": 0.051, "reflectance_below_the_gap": 0.177, "electronic_polarisability_Å3_per_formula_unit": 20.3, "static_permittivity_tensor": null, "electronic_permittivity_tensor": [[6.1, 0, 0], [0, 6.1, 0], [0, 0, 5.85]], "born_charges_e": [{"site": "Pb", "mean": 3.58, "tensor": [[4.01, 0, 0], [0, 3.59, 0], [0, 0, 3.12]]}, {"site": "Zr", "mean": 5.84, "tensor": [[5.86, 0, 0], [0, 5.86, 0], [0, 0, 5.8]]}, {"site": "Ti", "mean": 5.66, "tensor": [[5.72, 0, 0], [0, 5.72, 0], [0, 0, 5.53]]}, {"site": "O1", "mean": -3.0, "tensor": [[-2.33, 0, 0], [0, -2.33, 0], [0, 0, -4.35]]}, {"site": "O2", "mean": -2.96, "tensor": [[-2.08, 0, 0], [0, -2.08, 0], [0, 0, -4.73]]}, {"site": "O3", "mean": -3.17, "tensor": [[-3.69, -1.01, 0.04], [-1.01, -3.69, 0.04], [0.03, 0.03, -2.13]]}], "infrared_active_frequencies_cm-1": [-12, 56, 116, 144, 208, 213, 250, 331, 331, 360, 513, 591, 615, 809], "permittivity_that_each_adds": null, "other_optical_frequencies_cm-1": [67, 89, 278, 391, 504], "highest_polar_longitudinal_frequency_cm-1": 809}, "measured": ["Measured on PbZr0.5Ti0.5O3 (perovskite, P4mm): electronic permittivity 5.64 (film, spectroscopic ellipsometry).", "Measured on PbZr0.5Ti0.5O3 (alloy, P4mm): refractive index 2.54 (film, ellipsometry at 633 nm)."], "structure": {"cell": {"a": 5.679, "c": 8.428}, "sites": [["Pb", "4b", 0, 0.5, 0], ["Zr", "2a", 0, 0, 0.2235], ["Ti", "2a", 0, 0, 0.7208], ["O", "2a", 0, 0, 0.4527], ["O", "2a", 0, 0, 0.9351], ["O", "8c", 0.2427, 0.2427, 0.6829]], "relaxed_in": "r²SCAN", "starting_structure": "an ordered model of a disordered alloy, made by putting other elements into a structure from the Materials Project or the Crystallography Open Database and relaxing it with the learned potential PET-OMat"}, "ground_state": {"method": "r²SCAN", "program": "dft", "energy_above_hull_meV_per_atom": 31, "magnetic_order": "none"}, "notes_on_the_results": {"notes": ["The static permittivity is too unsure to count as a result. A polar vibration, at 12i cm⁻¹, is too near zero to tell whether the crystal would distort, since for such a vibration a real frequency under 26 cm⁻¹ can't be told from an imaginary one. From the electrons and the real vibrations alone, the static permittivity would be 81.2 in the plane of a and b and 24.8 along c, with a mean of 62.4.", "The lowest optical vibration's kinetic energy is 56% Pb and 35% O, and the highest one's 98% O.", "By site, the lowest vibration's kinetic energy is 56% Pb, 17% O3 and 17% O1.", "The remaining notes are on the crystal's structure and ground state.", "Another structure of this formula, one from the Materials Project in space group P4mm, lies 10 meV per atom below the crystal."]}, "run_times": {"this_property": ["r²SCAN DFPT Γ-point phonons, permittivity and Born charges with their ground state (10 atoms, 75 k-points, 75-point k-mesh for the density and further k-points of its own for the field's response): 17 s on 16 vCPUs (AMD EPYC).", "r²SCAN DFPT Γ-point phonons with their ground state (10 atoms, 7×7×7 k-mesh): 32 s on 16 vCPUs (AMD EPYC).", "Together these used 13 vCPU-minutes."]}}